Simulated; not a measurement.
{"material": "amorphous Al₃₇In₃₅Sn₂₈ oxide", "family": "amorphous oxide semiconductors", "design": {"base": "In", "second": "Al", "second_percent": 37, "third": "Sn", "third_percent": 28, "fourth": null, "fourth_percent": 0}, "nominal_atomic_percent": {"Al": 14.02, "In": 13.26, "O": 62.12, "Sn": 10.61}, "method": "One cell of this glass, which learned potentials quenched from the melt and DFT then relaxed. One cell's values scatter about the glass's. Springs kept the hot anions from pairing. So fast a quench leaves more disorder than a real glass has, and the composition may really crystallise or unmix. VASP then calculated the cells in r²SCAN+rVV10 at one k-point, without spin. A cell counts as relaxed if no force is over 0.15 eV/Å. A learned potential proposes how the ions follow a strain or a field, and directions in which it slides are pinned. That can leave one cell's modulus a fifth too high. The moduli are Voigt's averages, an upper bound. Neighbours are counted within 1.32 times the cation's usual distance to its three nearest anions, and their means are over the cations. The mean bond length averages each kind of bond's median. The formation energy is from the elements' crystals and molecules, whose runs had their own cutoff and k-meshes, with no correction. The electrons' responses are plain r²SCAN's. The spectrum is of independent electrons on a finer mesh, with the empty bands raised by HSE06's shift. Tauc's line is fitted where α is 30,000 to 200,000 per cm, and no gap is given where it ends well below the cells' lowest transitions. The index is at 633 nm, from ε∞ in a finite field, with that spectrum's dispersion.", "check_against_measurements": {"summary": "Against measurements on dense films and bulk glasses of oxides and oxynitrides, this method's mean error, and its root-mean-square error in a change, were: density 1% low and 5% (45 cases); Young's modulus 18% low and 21% (29 cases); index 1% high and 3% (34 cases); dielectric constant κ 3% low and 37% (76 cases); Tauc gap 13% low and 23% (31 cases, and 1 with no value). Over amorphous materials of all sorts, they were 1% high and 2% for 50 bond lengths, and 1% high and 13% for 53 coordination numbers. No formation energy or thermal conductivity was compared.", "properties": {"density": {"bar": "met", "least_change_taken_as_resolved": "12%"}, "Young's modulus": {"bar": "missed, with an error in a change of 21% (23% among films), against a bar of 11% and 64% for predicting no change", "least_change_taken_as_resolved": "26%"}, "refractive index": {"bar": "missed, with an error in a change of 4.1% among films, against a bar of 3.5% and 19% for predicting no change", "least_change_taken_as_resolved": "7%"}, "dielectric constant κ": {"bar": "missed, with an error in a change of 37% (45% among films), against a bar of 15% and 90% for predicting no change", "least_change_taken_as_resolved": "57%"}, "mean bond length": {"bar": "missed, with an error in a change of 2.7% among films, against a bar of 2% and 22% for predicting no change", "least_change_taken_as_resolved": "4%"}, "mean coordination number": {"bar": "missed, with an error in a change of 13% (15% among films), against a bar of 10% and 69% for predicting no change", "least_change_taken_as_resolved": "17%"}}}, "atoms_in_the_cell": {"Al": 14, "In": 14, "O": 64, "Sn": 11}, "density_g_per_cm3": 5.779, "youngs_modulus_gpa": 133.134, "mean_coordination": 5.41, "mean_bond_length_angstrom": 2.035, "formation_energy_ev_per_atom": -2.255, "bulk_modulus_gpa": 122.796, "shear_modulus_gpa": 50.456, "failures": [], "structure_from_the_learned_potential": {"cubic_cell_side_angstrom": 10.767, "positions_angstrom": {"Al": [[1.072, 0.137, 8.72], [1.889, 8.64, 6.105], [6.47, 2.576, 8.643], [4.815, 10.679, 8.175], [7.379, 6.863, 4.963], [5.526, 8.448, 9.881], [5.931, 5.208, 9.608], [10.473, 6.614, 5.538], [10.548, 2.142, 4.393], [7.267, 9.404, 7.211], [8.92, 8.712, 2.083], [4.621, 10.035, 5.13], [8.387, 7.151, 9.699], [6.843, 3.579, 2.79]], "In": [[1.272, 9.984, 3.345], [5.692, 1.929, 0.564], [8.461, 4.834, 7.367], [8.3, 10.345, 9.877], [7.309, 1.542, 5.261], [10.749, 8.047, 8.228], [5.53, 4.243, 6.071], [1.459, 4.508, 3.286], [3.839, 7.165, 4.21], [4.094, 1.988, 3.604], [8.856, 3.324, 10.466], [2.31, 4.408, 6.215], [1.412, 1.689, 1.01], [3.802, 7.167, 7.635]], "O": [[3.771, 8.626, 6.057], [4.42, 0.786, 1.797], [10.652, 8.405, 5.987], [9.544, 3.498, 8.474], [1.682, 10.078, 7.138], [5.23, 1.377, 9.18], [7.872, 2.542, 1.82], [5.692, 0.553, 4.198], [6.739, 3.365, 4.466], [6.987, 0.256, 0.882], [5.209, 3.355, 2.239], [6.759, 3.493, 10.212], [3.906, 3.16, 5.356], [8.543, 8.486, 8.459], [6.424, 9.698, 8.86], [9.347, 2.355, 5.73], [7.923, 1.488, 9.038], [4.634, 9.038, 3.634], [3.574, 1.161, 7.426], [7.047, 7.828, 10.696], [5.211, 6.864, 9.032], [0.818, 1.682, 7.667], [3.076, 0.273, 4.653], [0.168, 1.2, 2.778], [4.057, 3.138, 10.673], [7.005, 2.829, 6.99], [10.097, 1.757, 0.325], [9.879, 4.773, 0.683], [9.359, 9.92, 0.908], [3.308, 5.548, 2.965], [6.971, 5.759, 6.26], [10.157, 7.036, 9.966], [1.936, 10.296, 1.427], [9.936, 6.207, 7.138], [10.043, 0.0, 8.695], [7.188, 8.785, 2.534], [2.541, 2.881, 2.4], [2.153, 1.166, 9.86], [8.769, 7.064, 1.605], [1.787, 7.325, 7.338], [7.698, 8.488, 5.667], [1.939, 8.296, 4.344], [10.049, 9.019, 3.367], [5.665, 10.254, 6.631], [1.348, 2.721, 5.082], [8.346, 0.008, 6.597], [0.24, 0.305, 5.07], [1.87, 4.464, 0.523], [3.988, 9.296, 9.084], [2.376, 7.159, 0.158], [3.978, 5.845, 5.979], [8.493, 0.441, 3.804], [1.151, 9.34, 9.58], [0.501, 6.219, 2.38], [7.646, 5.654, 9.201], [5.241, 4.055, 8.34], [4.744, 8.843, 0.73], [6.05, 6.677, 3.754], [5.353, 5.68, 0.6], [7.496, 5.069, 2.26], [2.4, 4.13, 8.192], [9.049, 6.373, 4.42], [10.229, 3.695, 3.41], [1.048, 5.574, 5.074]], "Sn": [[0.718, 6.056, 0.361], [3.353, 2.594, 8.902], [9.371, 9.777, 5.095], [6.644, 6.861, 1.772], [9.438, 5.39, 2.601], [9.062, 0.944, 1.89], [1.963, 1.066, 6.133], [2.715, 9.097, 0.018], [3.748, 4.53, 1.296], [9.516, 1.657, 7.638], [5.646, 10.058, 2.24]]}}, "structure_relaxed_by_dft": {"cubic_cell_side_angstrom": 10.743, "positions_angstrom": {"Al": [[1.09, 0.136, 8.703], [1.891, 8.622, 6.088], [6.453, 2.554, 8.627], [4.813, 10.654, 8.163], [7.358, 6.849, 4.948], [5.524, 8.428, 9.858], [5.915, 5.185, 9.587], [10.441, 6.61, 5.521], [10.501, 2.138, 4.387], [7.253, 9.381, 7.193], [8.919, 8.681, 2.071], [4.609, 10.012, 5.119], [8.373, 7.12, 9.659], [6.816, 3.576, 2.791]], "In": [[1.281, 9.974, 3.341], [5.69, 1.923, 0.57], [8.452, 4.799, 7.322], [8.289, 10.31, 9.851], [7.275, 1.528, 5.265], [10.725, 8.053, 8.21], [5.494, 4.236, 6.058], [1.448, 4.477, 3.306], [3.836, 7.139, 4.202], [4.079, 1.988, 3.589], [8.832, 3.32, 10.434], [2.283, 4.419, 6.225], [1.401, 1.697, 0.996], [3.783, 7.144, 7.637]], "O": [[3.778, 8.609, 6.06], [4.404, 0.776, 1.781], [10.632, 8.395, 5.972], [9.541, 3.489, 8.455], [1.686, 10.064, 7.112], [5.225, 1.359, 9.172], [7.84, 2.531, 1.825], [5.679, 0.544, 4.176], [6.696, 3.35, 4.467], [6.982, 0.245, 0.88], [5.185, 3.352, 2.239], [6.737, 3.484, 10.182], [3.87, 3.139, 5.357], [8.514, 8.461, 8.424], [6.405, 9.675, 8.833], [9.311, 2.37, 5.733], [7.91, 1.477, 9.014], [4.617, 9.014, 3.625], [3.576, 1.163, 7.416], [7.043, 7.805, 10.658], [5.217, 6.847, 9.005], [0.831, 1.687, 7.655], [3.068, 0.275, 4.634], [0.163, 1.203, 2.771], [4.053, 3.123, 10.656], [6.977, 2.829, 6.978], [10.076, 1.751, 0.316], [9.862, 4.747, 0.679], [9.35, 9.893, 0.9], [3.3, 5.527, 2.966], [6.95, 5.739, 6.24], [10.138, 7.016, 9.933], [1.934, 10.281, 1.423], [9.903, 6.201, 7.119], [10.038, 10.724, 8.668], [7.186, 8.762, 2.524], [2.519, 2.876, 2.392], [2.155, 1.168, 9.835], [8.756, 7.041, 1.585], [1.778, 7.308, 7.322], [7.675, 8.474, 5.647], [1.946, 8.283, 4.33], [10.041, 9.004, 3.356], [5.66, 10.256, 6.606], [1.326, 2.738, 5.069], [8.332, 0.009, 6.588], [0.231, 0.327, 5.073], [1.876, 4.439, 0.464], [3.985, 9.276, 9.078], [2.371, 7.142, 0.19], [3.962, 5.831, 5.972], [8.475, 0.45, 3.804], [1.167, 9.314, 9.561], [0.512, 6.18, 2.369], [7.633, 5.618, 9.168], [5.198, 4.031, 8.321], [4.75, 8.805, 0.74], [6.028, 6.658, 3.744], [5.335, 5.666, 0.588], [7.466, 5.06, 2.246], [2.367, 4.155, 8.206], [9.027, 6.372, 4.4], [10.171, 3.681, 3.414], [1.046, 5.582, 5.063]], "Sn": [[0.717, 6.025, 0.348], [3.348, 2.611, 8.883], [9.353, 9.759, 5.083], [6.621, 6.852, 1.758], [9.412, 5.37, 2.584], [9.041, 0.939, 1.881], [1.969, 1.089, 6.114], [2.722, 9.074, 0.031], [3.729, 4.523, 1.288], [9.509, 1.65, 7.626], [5.644, 10.039, 2.248]]}}, "run_times": ["melt and quench on the learned potential PET-MAD-S 1.6 (with VASP's single points, to correct its pressure), 6 runs (100 to 103 atoms): 2,999 to 4,299 s each on 16 vCPUs (AMD EPYC).", "r²SCAN+rVV10 relaxation in VASP, 6 runs (100 to 103 atoms): 355 to 1,814 s each on 16 vCPUs (AMD EPYC, Intel Xeon).", "r²SCAN response to a field in VASP, 4 runs (100 to 103 atoms): 1,667 to 3,076 s each on 16 vCPUs (AMD EPYC, Intel Xeon).", "r²SCAN+rVV10 force constants in VASP, 4 runs (100 to 103 atoms): 747 to 1,162 s each on 16 vCPUs (AMD EPYC, Intel Xeon).", "r²SCAN+rVV10 elastic constants in VASP, 6 runs (100 to 103 atoms): 1,037 to 1,899 s each on 16 vCPUs (AMD EPYC, Intel Xeon).", "HSE06 levels in VASP, 4 runs (100 to 103 atoms): 103 to 267 s each on 16 vCPUs (AMD EPYC, Intel Xeon).", "r²SCAN optical spectrum in VASP, 4 runs (100 to 103 atoms): 827 to 1,879 s each on 16 vCPUs (AMD EPYC, Intel Xeon)."]}